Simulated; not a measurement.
{"material": "amorphous Zn₇₇Ge₁₃W₁₀ oxide", "nominal_atomic_percent": {"Ge": 5.58, "O": 57.08, "W": 4.29, "Zn": 33.05}, "how_its_cells_were_made": "The learned potential PET-MAD-S 1.6 cooled 6 melts of about 101 atoms (starting temperature 2200 to 2700 K) at 47 to 59 K/ps, with its pressure corrected to DFT's, to 45% of their starting temperature, and then to 300 K in a few ps. VASP, in r²SCAN+rVV10 without spin, then relaxed each glass's atoms and volume at 0 K. Springs kept the hot anions from pairing. So fast a quench leaves more disorder than a real glass has, and the composition may really crystallise or unmix.", "cell": "Number 5 of 6. One cell's values scatter about the glass's.", "atoms_in_the_cell": {"Ge": 5, "O": 59, "W": 5, "Zn": 34}, "structure": {"method": "A learned potential's quench, last relaxed in r²SCAN+rVV10 by our DFT code.", "cubic_cell_side_angstrom": 10.829, "positions_angstrom": {"Ge": [[5.68, 4.01, 1.94], [8.22, 4.84, 7.29], [10.27, 8.91, 9.64], [0.02, 1.31, 5.55], [7.71, 7.92, 6.45]], "O": [[8.75, 6.55, 6.78], [4.12, 3.8, 9.52], [6.44, 7.45, 5.34], [1.09, 7.62, 6.5], [2.33, 0.98, 3.25], [1.81, 2.12, 1.08], [2.82, 10.15, 1.32], [0.44, 2.68, 4.53], [1.91, 4.68, 0.53], [10.18, 4.68, 7.07], [4.38, 10.18, 5.97], [4.98, 0.21, 2.64], [5.23, 8.18, 2.97], [6.33, 1.74, 5.15], [10.4, 7.21, 9.21], [1.46, 6.67, 3.11], [10.53, 6.62, 1.14], [7.64, 6.6, 10.44], [0.78, 9.03, 10.74], [3.2, 1.88, 5.81], [4.4, 2.75, 2.33], [6.68, 4.01, 0.49], [2.67, 4.13, 3.83], [8.21, 4.0, 8.85], [0.96, 10.68, 5.53], [7.0, 2.83, 2.75], [3.07, 7.26, 0.62], [7.68, 1.28, 0.06], [8.45, 7.26, 2.79], [10.44, 0.14, 2.33], [10.61, 8.6, 3.65], [5.88, 9.44, 10.77], [3.36, 8.68, 8.89], [10.12, 3.08, 1.46], [4.93, 6.31, 9.76], [4.29, 5.06, 1.27], [7.83, 1.15, 7.87], [8.14, 3.84, 5.77], [6.54, 5.42, 7.6], [2.31, 0.33, 8.79], [10.36, 9.86, 8.13], [5.97, 5.1, 3.34], [4.21, 1.21, 0.12], [4.98, 0.88, 8.41], [10.4, 1.69, 10.07], [4.82, 4.2, 5.73], [7.2, 8.74, 7.92], [10.06, 5.53, 3.98], [10.51, 4.49, 10.09], [7.7, 10.39, 2.61], [3.73, 7.1, 5.98], [1.69, 2.93, 9.31], [2.66, 9.03, 3.89], [9.24, 0.88, 4.99], [10.75, 1.95, 7.17], [8.83, 9.48, 10.41], [8.82, 9.16, 5.81], [2.28, 6.02, 9.15], [2.11, 4.45, 6.63]], "W": [[10.23, 6.94, 2.91], [3.54, 5.25, 10.31], [0.59, 3.12, 0.02], [3.14, 3.63, 5.45], [3.62, 1.14, 1.87]], "Zn": [[8.18, 2.89, 1.19], [3.39, 8.29, 2.21], [9.2, 10.08, 3.81], [10.67, 6.51, 7.4], [6.64, 6.88, 3.31], [2.41, 9.95, 10.28], [6.68, 1.03, 3.37], [5.25, 6.06, 6.41], [4.69, 8.59, 4.89], [10.11, 4.11, 5.17], [7.28, 8.33, 9.91], [6.54, 3.69, 4.59], [10.8, 9.14, 6.19], [2.07, 7.36, 4.8], [0.5, 0.77, 8.59], [2.72, 7.32, 7.68], [5.33, 1.06, 6.56], [1.25, 7.02, 10.73], [3.44, 1.91, 9.24], [2.52, 5.28, 2.3], [0.42, 1.89, 2.68], [1.22, 9.91, 2.63], [6.02, 0.59, 10.07], [8.42, 10.25, 7.68], [9.34, 5.92, 10.44], [6.63, 5.13, 9.67], [0.74, 3.66, 7.85], [6.15, 9.5, 1.88], [2.86, 10.81, 4.89], [8.94, 0.05, 1.01], [3.77, 10.19, 7.81], [8.02, 1.86, 6.15], [4.5, 8.15, 10.34], [8.57, 2.16, 9.32]]}}, "density": {"method": "The volume that VASP's r²SCAN+rVV10 gave after the learned potential's quench.", "known_error": "It was 4% from the measured density (root mean square) in 45 oxide glasses and dense films.", "g_per_cm3": 5.82}, "thermal_conductivity": {"method": "Calculated by the harmonic theory of Allen and Feldman, in r²SCAN+rVV10 without spin, by our plane-wave PAW DFT code. That relaxed the cell's atoms again at its volume, to 0.003 eV/Å, and found its force constants by perturbation theory, at 500 eV and Γ. They were interpolated to 4×4×4 wavevectors, with the long-ranged forces of the Born charges. A mode's diffusivity sums its couplings to the others by the heat flux, and we gave that sum's delta function a Gaussian's standard deviation of 0.93 meV, which is four spacings of the lower half of the modes. The modes have Bose–Einstein statistics, and the structure is frozen at every temperature. Anharmonicity, the long free paths of sound waves, any electrons' heat and a film's interfaces are left out.", "known_error": "It usually reads low, and it failed its check on films. For about 55 bulk oxide glasses at room temperature, it gave a median 0.8 of the measured value, and 0.65 to 1.1 for eight in ten. About a quarter of those were measured as diffusivities, which we multiplied by our own heat capacities. For 19 oxide and nitride films the median was 0.8 too, but that range was 0.5 to 1.6, and it predicted the changes between one laboratory's films no better than assuming none. In–Zn and In–Ga–Zn oxides read 0.45 to 0.75, and no oxide of Hf or Zr could be checked. Other temperatures are nearly unchecked, and the cold values can be much lower still, as Si₃N₄'s was at 100 K.", "at_300_k_w_per_m_k": 0.721, "along_x_y_and_z_at_300_k_w_per_m_k": [0.79, 0.695, 0.678], "by_temperature_w_per_m_k": {"100 K": 0.436, "150 K": 0.556, "200 K": 0.634, "250 K": 0.685, "300 K": 0.721, "400 K": 0.763, "500 K": 0.787, "600 K": 0.801}}, "dielectric_response": {"method": "Perturbation theory in r²SCAN+rVV10 by our DFT code, on a shifted 2×2×2 mesh, with the ions' part from the harmonic modes at Γ. One soft mode can dominate that part in a cell.", "known_error": "These weren't themselves checked against measurements. In 356 oxide cells both constants were a median 2% above those of a method in VASP, whose static constant erred by about 25% against measured oxides. That one was 1.6 to 1.8 times too high for five of nine films with much La or Zr, and only 0.4 to 0.6 of the four highest measured constants, those of Nb₂O₅, SrTa₂O₆, LaLuO₃ and a bismuth borate.", "electronic_dielectric_constant": 4.02, "static_dielectric_constant": 15.5, "mean_born_charges_e": {"Ge": 3.45, "O": -2.04, "W": 5.77, "Zn": 2.18}}, "run_times": ["r²SCAN+rVV10 relaxation, perturbation theory with a field and Allen–Feldman sums in our DFT code (103 atoms): 681 s on 16 vCPUs (AMD EPYC)."]}